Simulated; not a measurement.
{"formula": "Y6OsI10", "space_group": "P-1", "property": "Bader charges", "method": {"name": "r²SCAN+rVV10, with Bader's analysis of the density", "program": "our DFT code", "known_error": "In our tests on over 100 crystals, our DFT code's and VASP's mean charges of an element differed by 0.01 e in the median, and by about 0.3 e at most, in perchlorates, where our DFT code's match a calculation with all the electrons."}, "notes": ["Sites are numbered by element in the order of the structure's list, and are given only where an element's atoms differ by 0.05 e or more.", "A Bader charge is not an oxidation state: in a salt it's usually smaller, and in an alloy it also counts how the atoms share the space.", "Our own script averages the atoms' charges, and gives any maximum of the density on a bond between two like atoms of a non-metal or metalloid to those atoms.", "The values leave out spin–orbit coupling."], "caution": "The crystal's structure or ground state is in some doubt; see the notes after the results.", "structure": {"cell": {"a": 7.632, "b": 9.481, "c": 9.676, "alpha": 107.84, "beta": 97.28, "gamma": 105.02}, "sites": [["Y", "2i", 0.0283, 0.7259, 0.9195], ["Y", "2i", 0.1154, 0.0409, 0.7504], ["Y", "2i", 0.3637, 0.1328, 0.1723], ["Os", "1a", 0, 0, 0], ["I", "2i", 0.0882, 0.3719, 0.8185], ["I", "2i", 0.2034, 0.7301, 0.6438], ["I", "2i", 0.2723, 0.0919, 0.4676], ["I", "2i", 0.3593, 0.4622, 0.2773], ["I", "2i", 0.4479, 0.8105, 0.0917]], "relaxed_in": "r²SCAN+rVV10", "starting_structure": "a calculated one from the Materials Project"}, "values": {"mean_charges_e": {"Y": 1.72, "Os": -3.11, "I": -0.72}, "charges_of_unlike_sites_e": {"Y1": 1.62, "Y2": 1.77, "Y3": 1.77, "I1": -0.72, "I2": -0.71, "I3": -0.74, "I4": -0.68, "I5": -0.76}, "mean_basin_volumes_Å3": {"Y": 16.9, "Os": 40.0, "I": 48.3}}, "ground_state": {"method": "r²SCAN+rVV10", "program": "our DFT code", "energy_above_hull_meV_per_atom": 0, "magnetic_order": "none"}, "notes_on_the_results": {"notes": ["The remaining notes are on the crystal's structure and ground state.", "In r²SCAN+rVV10, a gap as narrow as this crystal's is often half the real one, or less."]}, "run_times": {"this_property": ["Our DFT code, r²SCAN+rVV10 single point with Bader charges (17 atoms, 80 k-points): 42 s on 16 vCPUs (AMD EPYC)."]}}